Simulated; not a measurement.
{"formula": "SiC", "space_group": "P6_3mc", "property": "point defect", "of": {"defect": "Li on Si's site", "site": ["Si", "2a", 0, 0, 0]}, "method": {"name": "r²SCAN supercell at one k-point, searched from several starting structures in PBEsol, corrected for its size, and set against HSE06's band edges, with the energies of the states that are stable or nearly so from a larger supercell of 184 atoms", "program": "VASP 6.6.1, with our DFT code for the band edges and the permittivity, and pydefect 0.10.1 for the correction", "known_error": "This sort of defect wasn't checked systematically, but donors' levels deeper than 0.1 eV were 0.4 eV from measured ones on average, and anion vacancies' 0.6 eV; formation energies were 0.5 eV off for Schottky and Frenkel pairs, nearly all in halides, and a like calculation of neutral oxygen vacancies was 0.8 eV off; those tests had no larger supercell."}, "notes": ["The remaining notes are on the crystal's structure and ground state.", "A crystal with this formula and space group has been made, but this one began from another, predicted structure, and needn't have the same arrangement of atoms.", "The gap in r²SCAN is typically 20 to 30% too narrow, by our tests."], "caution": "Some of these results are doubtful; see the notes after them.", "values": {"host_band_gap_eV": 3.14, "stable_charges": [0, -1, -2, -3], "further_charges_may_be_stable": true, "transition_levels": [{"charges": "0/-1", "above_valence_band_eV": 1.29, "below_conduction_band_eV": 1.85}, {"charges": "-1/-2", "above_valence_band_eV": 1.76, "below_conduction_band_eV": 1.38}, {"charges": "-2/-3", "above_valence_band_eV": 2.21, "below_conduction_band_eV": 0.93}], "formation_energy_with_fermi_level_at_valence_band_top_eV": {"0": 5.05, "-1": 6.35, "-2": 8.11, "-3": 10.32}, "formation_energy_with_fermi_level_in_mid_gap_eV": 4.78, "growth_for_these_energies": {"favours_the_defect": "most", "chemical_potentials_from_elements_at_0_K_eV": {"Li": -0.17, "Si": -0.59}, "in_equilibrium_with": ["solid LiC₁₂ from the Materials Project", "solid Li₄C₃ from OQMD"]}, "unpaired_electrons": {"0": 3, "-1": 2, "-2": 1, "-3": 0}, "capture_of_a_carrier": {"charge_before": -2, "captures": "hole", "zero_phonon_line_eV": 1.76, "relaxation_energy_eV": 0.23, "mean_phonon_energy_meV": 75, "huang_rhys_factor": 3.1, "classical_barrier_to_nonradiative_capture_eV": 2.52, "emission_peak_if_radiative_eV": 1.53, "emission_width_at_300_K_eV": 0.33}}, "structure": {"cell": {"a": 3.078, "c": 10.076}, "sites": [["Si", "2a", 0, 0, 0], ["Si", "2b", "1/3", "2/3", 0.2501], ["C", "2a", 0, 0, 0.1874], ["C", "2b", "1/3", "2/3", 0.4381]], "relaxed_in": "r²SCAN", "starting_structure": "a calculated one from the Alexandria database"}, "ground_state": {"method": "r²SCAN", "program": "our DFT code", "energy_above_hull_meV_per_atom": 0, "magnetic_order": "none"}, "notes_on_the_results": {"notes": ["Charges from +1 to −3 were calculated, in a supercell of 96 atoms whose images lie 10.1 Å apart. There, at one mean-value k-point, away from Γ, VASP relaxed 41 defect structures with PBEsol, and then, with r²SCAN, the best at each charge that the defect held. A relaxation stops, often at its first step in the second functional, once it is predicted to gain under 4 meV more in the first or 8 meV in the second, and that gain is counted. One that runs out of steps may have up to 50 meV left. The size correction (after Kumagai and Oba) uses a static permittivity of 9.8 to 10.4 by axis. Each of two sites of Si had its own search through the charges. The numbers here are for the site Si1, on which the defect costs least in r²SCAN, to within 0.05 eV, at a charge of 0.", "Aligned by the mean electrostatic potential, HSE06's valence-band top lies 0.49 eV below r²SCAN's, and its conduction-band bottom 0.04 eV above r²SCAN's, whose gap is 2.61 eV with the supercell's settings. Unless it is said below, a deep level stays put while those edges move, so its depth changes by that edge's shift.", "With r²SCAN, VASP also relaxed the states that are stable or nearly so in a larger supercell, of 184 atoms whose images lie 13.0 Å apart, and corrected them likewise. That changed their energies by −0.02 eV at +1, −0.02 eV at 0, −0.01 eV at −1, −0.06 eV at −2, +0.01 eV at −2 with the hole trapped, −0.03 eV at −2 with the hole trapped in another way and −0.13 eV at −3. The results include those changes, while the structures, the relaxation that follows a capture and any other state's energy are the first cell's. Counting from the valence-band top, the first cell alone gave (0/−1) at 1.29 eV; (−1/−2) at 1.81 eV; (−2/−3) at 2.28 eV.", "It isn't clear whether one of its orbitals shifts with a band edge from r²SCAN to HSE06, which leaves its donor level (between 2.70 and 3.14 eV below the conduction-band bottom) unsettled.", "At a charge of −3, it has 4 C at 2.04 Å, where Si had 4 C at 1.88 Å. At a charge of −2, with one unpaired electron and 59% of the atoms' spin on two C, it has 4 C at 2.00 to 2.10 Å, where Si had 4 C at 1.88 Å. At a charge of −1, with two unpaired electrons and 61% of the atoms' spin on three C, it has 4 C at 1.97 to 2.13 Å, where Si had 4 C at 1.88 Å. At a charge of 0, with three unpaired electrons and 63% of the atoms' spin on four C, it has 4 C at 2.08 to 2.11 Å, where Si had 4 C at 1.88 Å.", "At a charge of −2 the defect can capture a hole from the valence-band top, which frees 1.76 eV. The atoms then move, by 0.6 amu^½ Å in mass-weighted distance, and give 0.23 eV to phonons, so the emission peaks at 1.53 eV. Of that relaxation, 0.11 eV is the correction for the cell's size, mostly for the ions' polarisation beyond it. The motion and its forces are only those within the cell. By the forces that set off that motion, the phonons' mean energy is 75 meV, and so the Huang–Rhys factor is 3.1. That makes the band 0.31 eV wide at half its height in the cold, and 0.33 eV at 300 K. The two states' parabolas cross 2.5 eV up, which is the classical barrier to capture without light. Any error in HSE06's gap passes into these energies. Stiff modes rule the phonons' mean energy, so the Huang–Rhys factor is a lower bound. In our tests in GaN, this method's emission peaks were 0.15 to 0.9 eV too low.", "The levels on the other site are only for information, and are from r²SCAN's energies in the first supercell, counted from HSE06's valence-band top. On Si2 it costs as much in mid-gap, and has (0/−1) at 1.31 eV; (−1/−2) at 1.81 eV; (−2/−3) at 2.36 eV, though not all of that is settled.", "These numbers aren't settled, and are only for information. With the Fermi level at the valence-band top, the formation energy came out at 5.11 eV at a charge of +1.", "The size correction reaches 2.2 eV in the first supercell, so the energy at a charge of −3 is less sure. Each charge's spin was chosen at a k-point that splits degenerate levels, and in PBEsol unless another came close there, so a higher one may be the true one. Only the nearest neighbours are listed, so longer bonds may be left out. An element's sites are numbered in the order in which the structure lists them. HSE06 often makes so wide a gap too narrow, by a few tenths of an eV or, in the widest, by over 2 eV, so levels may lie further from one edge or both than is given, and one just inside the true gap may be missed. The edges' error also passes into the formation energies of charged states, and of those with a shallow or localised carrier.", "The functionals r²SCAN, HSE06 and DD-RSH-CAM agree that this defect can turn negative (an acceptor level), but not on whether it can also turn positive (a donor level): in r²SCAN it is stable at a charge of 0, −1, −2 and −3; in HSE06 and DD-RSH-CAM at +1, 0, −1, −2 and −3. A level counts here however deep it is, and needn't dope the crystal. Further charges may be stable in r²SCAN. Of the levels that can be compared, (−1/−2) differs most: r²SCAN, HSE06 and DD-RSH-CAM put it 56%, 50% and 52% of the way up their gaps, and differ by 6% of the gap. These results aren't independent: each hybrid starts from r²SCAN's structures and spins and tries no other charge, and r²SCAN takes HSE06's band edges.", "Across a series of dopants on Si's site in this crystal, r²SCAN, HSE06 and DD-RSH-CAM agree on the trend of the levels that all three give as values. Among 8 dopants, 39 pairs of those levels have the same charges and lie at least 5% of the gap apart in some functional, and all three put 39 of these pairs in the same order. That leaves out any level that one of them doesn't settle, on which they may agree less. On whether a dopant can turn positive, negative, both or neither anywhere in the gap, they agree for 6 of the 8 whose stable charges all three give."]}, "run_times": {"this_property": ["Our DFT code, r²SCAN single point (8 atoms, 192 k-points): 10 s on 4 vCPUs (Intel Xeon).", "Our DFT code, HSE06 single point with band energies (8 atoms, 192 k-points, bands at 2 k-points): 10 s on 16 vCPUs (Intel Xeon).", "Our DFT code, r²SCAN single point with band energies (8 atoms, 300 k-points, bands at 4 k-points): 7 s on 4 vCPUs (Intel Xeon).", "Our DFT code, r²SCAN DFPT Γ-point phonons, permittivity and Born charges with their ground state (8 atoms, 192 k-points, further k-points of its own for the field's response): 13 s on 16 vCPUs (Intel Xeon).", "pydefect, finite-size charge corrections, 62 runs: 2 to 7 s each on 4 vCPUs (AMD EPYC), summing to 2.8 min.", "Its runs, timed or not, include those on the perfect crystal, and any on an element, but not those behind its hull of competing phases."]}}